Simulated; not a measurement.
{"formula": "BaSr3Te4", "space_group": "Pm-3m", "property": "electronic permittivity and Born charges", "method": {"name": "HSE06 perturbation theory, with the ions held, on the structure from r²SCAN+rVV10", "program": "dft", "known_error": "In our tests of HSE06 on 19 crystals without moments, the electronic permittivity was typically 2% from the measured one, and at worst 35% too low."}, "notes": ["The indices and the reflectance, at normal incidence, hold well below the gap and above the vibrations, and the polarisability is by Clausius and Mossotti's relation.", "Tensors have x along a and y in the plane of a and b, and a Born tensor is that of the atom at its site's listed position, with a row for each direction of the field. An element's sites are numbered in the structure's order.", "The structure's stability wasn't tested in HSE06.", "The values leave out spin–orbit coupling.", "The remaining notes are on the crystal's structure and ground state.", "The gap in r²SCAN+rVV10 is typically 20 to 30% too narrow, by our tests.", "With spin–orbit coupling a gap in r²SCAN+rVV10 is usually too narrow, so it needn't be nearer the real one than the gap without."], "values": {"electronic_permittivity": 5.32, "refractive_index": 2.31, "principal_refractive_indices": [2.306, 2.306, 2.306], "birefringence": 0.0, "reflectance_below_the_gap": 0.156, "electronic_polarisability_Å3_per_formula_unit": 43.6, "electronic_permittivity_tensor": [[5.32, 0, 0], [0, 5.32, 0], [0, 0, 5.32]], "born_charges_e": [{"site": "Ba", "mean": 2.47}, {"site": "Sr", "mean": 2.37, "tensor": [[2.36, 0, 0], [0, 2.37, 0], [0, 0, 2.37]]}, {"site": "Te1", "mean": -2.37}, {"site": "Te2", "mean": -2.4, "tensor": [[-2.41, 0, 0], [0, -2.39, 0], [0, 0, -2.39]]}]}, "structure": {"cell": {"a": 6.766}, "sites": [["Ba", "1a", 0, 0, 0], ["Sr", "3c", 0, 0.5, 0.5], ["Te", "1b", 0.5, 0.5, 0.5], ["Te", "3d", 0.5, 0, 0]], "relaxed_in": "r²SCAN+rVV10", "starting_structure": "a calculated one from the Alexandria database"}, "ground_state": {"method": "r²SCAN+rVV10", "program": "dft", "energy_above_hull_meV_per_atom": 20, "magnetic_order": "none"}, "run_times": {"this_property": ["HSE06 single point (8 atoms, 3×3×3 k-mesh): 12 s on 16 vCPUs (AMD EPYC).", "HSE06 DFPT permittivity and Born charges with their ground state (8 atoms, 3×3×3 k-mesh, 6×6×6 k-mesh for the field's response in a reduced basis, 8×8×8 k-mesh for the sum of the electric susceptibility, 2×2×2 k-mesh for the exact exchange in that response): 6.6 min on 32 vCPUs (AMD EPYC).", "Together these used 3.6 vCPU-hours."]}}